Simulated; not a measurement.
{"material": "monolayer PdS₂ on Ti₃C₂Cl₂", "family": "contacts to monolayer semiconductors", "design": {"channel": "PdS2", "contact": "Ti3C2Cl2", "face": null}, "system": "monolayer PdS₂ on Ti₃C₂Cl₂", "channel": "PdS₂", "contact": "Ti₃C₂Cl₂", "contact_structure": "chlorine-ended MXene", "contact_face": "(0001)", "method": "One unstrained sheet on a slab of the contact, relaxed in r²SCAN+rVV10 by our DFT code, with 0.1 eV of Gaussian smearing, from a structure that the learned potential PET-MAD had chosen and relaxed. The free sheet's HSE06 band edges, with spin–orbit shifts from r²SCAN in VASP, are placed by the electrostatic potential at the sheet's innermost atoms. The values are the cells' weighted mean.", "check_against_measurements": {"summary": "Against published spectra of 18 monolayers on clean conductors (such as those of Bruix et al.), hole barriers were 0.20 eV off (root mean square, and 0.64 at worst), and the change from one channel to another 0.13 eV off, while three monolayer transistors' electron barriers (Xing et al. and Liu et al.) were 0.16 to 0.63 eV under the calculated ones. The change from one contact to another is much less sure: in those spectra it was 0.23 eV off, no better than predicting no change (0.20), and in devices, mostly of thicker flakes that were calculated as one sheet, it was 0.34 eV off against 0.42, a gain that rests on one laboratory's series, with only 5 of 14 large calculated changes measured at half their size or more. One more measured contact gave no result, as its relaxation didn't settle. A later comparison, with one spectrum each of MoSSe, WSSe, PtTe₂, phosphorene, arsenene and PbI₂ (such as that of Sakano et al.), was worse: their hole barriers were 0.38 eV off (0.73 for phosphorene), and a change of channel 0.41 eV, against 0.73 for predicting none. Beyond those, only the dichalcogenides of Mo and W, PtSe₂, InSe and GaSe were compared. The other properties, the metallic compounds and most of the other contacts weren't.", "properties": {"electron barrier": {"bar": "missed, with an error of 0.23 eV in a change of contact in spectra, against 0.20 for predicting no change, though it met the bar in devices and, over all the spectra, for a change of channel", "least_change_taken_as_resolved": "0.45 eV"}, "hole barrier": {"bar": "missed, with an error of 0.23 eV in a change of contact in spectra, against 0.20 for predicting no change, though it met the bar in devices and, over all the spectra, for a change of channel", "least_change_taken_as_resolved": "0.45 eV"}}, "failed": {"a barrier's change between two contacts, against spectra": "an error in a change of 0.23 eV, against a bar of 0.40 and 0.20 for predicting no change, though it beat that against devices"}}, "limits": "This is an ideal, clean and static contact to an undoped sheet, unlike a metal that is evaporated straight onto one. The free sheet's edges are moved rigidly, which leaves out the contact's screening of the gap and the mixing of their states. Barriers read from transistors can be far lower. Only pure Fe, Co and Ni have spin, and no charge density wave is looked for, though a contact's free top layer can relax into one. The sheet can shift one thin slab's work function by up to about 0.3 eV.", "definitions": "The electron barrier is the sheet's conduction edge less the Fermi level, and the hole barrier the Fermi level less its valence edge. The spacing is between the two facing planes of atoms. The work of separation parts the two without letting either relax.", "free_sheet": {"structure": "pentagonal", "lattice_A": [5.407, 5.526], "ionisation_energy_eV": 6.224, "electron_affinity_eV": 3.987}, "values": {"electron_barrier_eV": 0.624, "hole_barrier_eV": 1.613, "work_function_of_slab_underside_eV": 4.537, "vacuum_level_change_on_adding_sheet_eV": 0.095, "rigid_work_of_separation_J_per_m2": 0.26, "spacing_between_outer_planes_A": 3.143}, "cells": [{"contact_thickness": "1 layer", "contact_strains": [0.0224, 0.0055], "area_A2": 89.64, "weight": 0.429, "values": {"electron_barrier_eV": 0.706, "hole_barrier_eV": 1.531, "work_function_of_slab_underside_eV": 4.625, "vacuum_level_change_on_adding_sheet_eV": 0.09, "rigid_work_of_separation_J_per_m2": 0.26, "spacing_between_outer_planes_A": 3.117}, "largest_force_eV_per_A": 0.01, "structure_from_learned_potential": {"cell_A": [[0.0, 5.526, 0.0], [-16.221, 0.0, 0.0], [0.0, 0.0, 26.493]], "symbols": ["S", "S", "Pd", "Pd", "S", "S", "S", "S", "Pd", "Pd", "S", "S", "S", "S", "Pd", "Pd", "S", "S", "Cl", "Cl", "Cl", "Cl", "Cl", "Cl", "Cl", "Cl", "Cl", "Cl", "Ti", "Ti", "Ti", "Ti", "Ti", "Ti", "Ti", "Ti", "Ti", "Ti", "C", "C", "C", "C", "C", "C", "C", "C", "C", "C", "Ti", "Ti", "Ti", "Ti", "Ti", "Ti", "Ti", "Ti", "Ti", "Ti", "C", "C", "C", "C", "C", "C", "C", "C", "C", "C", "Ti", "Ti", "Ti", "Ti", "Ti", "Ti", "Ti", "Ti", "Ti", "Ti", "Cl", "Cl", "Cl", "Cl", "Cl", "Cl", "Cl", "Cl", "Cl", "Cl"], "positions_A": [[-10.873, 3.151, 19.48], [-9.268, 5.909, 19.493], [-8.718, 3.752, 18.827], [-6.015, 6.515, 18.816], [-8.174, 7.116, 18.189], [-6.563, 4.352, 18.183], [-5.458, 3.145, 19.478], [-3.856, 5.917, 19.462], [-3.311, 3.759, 18.8], [-0.61, 6.524, 18.77], [-2.771, 7.129, 18.153], [-1.163, 4.366, 18.142], [-0.051, 3.153, 19.426], [1.543, 5.916, 19.429], [2.102, 3.761, 18.773], [4.803, 6.519, 18.816], [2.66, 7.128, 18.149], [4.268, 4.362, 18.165], [-1.621, 2.764, 14.947], [0.004, 0.009, 14.954], [-4.868, 2.768, 14.96], [-3.246, -0.002, 14.954], [-8.108, 2.775, 14.945], [-6.49, 0.013, 14.944], [-11.354, 2.763, 14.956], [-9.732, 0.005, 14.961], [-14.604, 2.773, 14.953], [-12.98, 0.003, 14.948], [0.003, 3.685, 13.267], [-14.599, 0.922, 13.268], [-3.244, 3.684, 13.269], [-1.62, 0.92, 13.268], [-6.485, 3.684, 13.268], [-4.864, 0.923, 13.268], [-9.732, 3.687, 13.27], [-8.111, 0.922, 13.268], [-12.975, 3.683, 13.269], [-11.351, 0.922, 13.27], [-0.0, 1.842, 12.242], [-14.598, 4.605, 12.242], [-3.244, 1.841, 12.244], [-1.623, 4.604, 12.244], [-6.488, 1.842, 12.244], [-4.866, 4.606, 12.244], [-9.733, 1.844, 12.245], [-8.111, 4.606, 12.244], [-12.976, 1.842, 12.244], [-11.354, 4.605, 12.245], [-1.623, 2.763, 10.979], [-0.0, -0.0, 10.978], [-4.867, 2.763, 10.978], [-3.245, -0.0, 10.979], [-8.111, 2.764, 10.979], [-6.489, 0.0, 10.979], [-11.355, 2.763, 10.979], [-9.733, 0.0, 10.979], [-14.599, 2.763, 10.978], [-12.977, 0.0, 10.979], [0.0, 3.684, 9.715], [-14.599, 0.921, 9.715], [-3.244, 3.684, 9.715], [-1.622, 0.921, 9.715], [-6.488, 3.684, 9.715], [-4.866, 0.921, 9.715], [-9.733, 3.684, 9.715], [-8.11, 0.921, 9.715], [-12.977, 3.684, 9.715], [-11.355, 0.921, 9.715], [0.0, 1.842, 8.686], [-14.599, 4.605, 8.686], [-3.244, 1.842, 8.686], [-1.622, 4.605, 8.686], [-6.488, 1.842, 8.686], [-4.866, 4.605, 8.686], [-9.733, 1.842, 8.686], [-8.11, 4.605, 8.686], [-12.977, 1.842, 8.686], [-11.355, 4.605, 8.686], [-1.622, 2.763, 7.0], [0.0, 0.0, 7.0], [-4.866, 2.763, 7.0], [-3.244, 0.0, 7.0], [-8.11, 2.763, 7.0], [-6.488, 0.0, 7.0], [-11.355, 2.763, 7.0], [-9.733, 0.0, 7.0], [-14.599, 2.763, 7.0], [-12.977, 0.0, 7.0]]}, "structure_after_dft": {"cell_A": [[0.0, 5.526, 0.0], [-16.221, 0.0, 0.0], [0.0, 0.0, 26.493]], "symbols": ["S", "S", "Pd", "Pd", "S", "S", "S", "S", "Pd", "Pd", "S", "S", "S", "S", "Pd", "Pd", "S", "S", "Cl", "Cl", "Cl", "Cl", "Cl", "Cl", "Cl", "Cl", "Cl", "Cl", "Ti", "Ti", "Ti", "Ti", "Ti", "Ti", "Ti", "Ti", "Ti", "Ti", "C", "C", "C", "C", "C", "C", "C", "C", "C", "C", "Ti", "Ti", "Ti", "Ti", "Ti", "Ti", "Ti", "Ti", "Ti", "Ti", "C", "C", "C", "C", "C", "C", "C", "C", "C", "C", "Ti", "Ti", "Ti", "Ti", "Ti", "Ti", "Ti", "Ti", "Ti", "Ti", "Cl", "Cl", "Cl", "Cl", "Cl", "Cl", "Cl", "Cl", "Cl", "Cl"], "positions_A": [[-10.871, 3.134, 19.374], [-9.276, 5.887, 19.388], [-8.721, 3.738, 18.727], [-6.011, 6.502, 18.722], [-8.167, 7.104, 18.095], [-6.568, 4.341, 18.093], [-5.455, 3.125, 19.382], [-3.861, 5.899, 19.364], [-3.314, 3.75, 18.707], [-0.607, 6.519, 18.685], [-2.764, 7.125, 18.065], [-1.17, 4.365, 18.06], [-0.05, 3.142, 19.34], [1.538, 5.903, 19.342], [2.096, 3.755, 18.688], [4.804, 6.51, 18.715], [2.661, 7.125, 18.065], [4.255, 4.358, 18.072], [-1.62, 2.761, 14.952], [0.006, 0.009, 14.958], [-4.867, 2.767, 14.97], [-3.245, -0.006, 14.961], [-8.107, 2.778, 14.948], [-6.49, 0.015, 14.947], [-11.354, 2.758, 14.962], [-9.732, 0.004, 14.97], [-14.604, 2.774, 14.956], [-12.979, 0.0, 14.952], [0.001, 3.683, 13.271], [-14.6, 0.92, 13.271], [-3.245, 3.682, 13.274], [-1.622, 0.918, 13.273], [-6.487, 3.684, 13.272], [-4.866, 0.921, 13.273], [-9.733, 3.684, 13.273], [-8.111, 0.921, 13.272], [-12.977, 3.682, 13.273], [-11.354, 0.919, 13.274], [-0.0, 1.838, 12.262], [-14.598, 4.601, 12.262], [-3.244, 1.837, 12.264], [-1.623, 4.599, 12.263], [-6.488, 1.839, 12.262], [-4.865, 4.602, 12.263], [-9.733, 1.839, 12.263], [-8.111, 4.602, 12.262], [-12.976, 1.837, 12.263], [-11.355, 4.6, 12.264], [-1.622, 2.761, 11.001], [-0.0, -0.002, 11.001], [-4.866, 2.761, 11.001], [-3.244, -0.002, 11.002], [-8.11, 2.762, 11.001], [-6.488, -0.001, 11.001], [-11.354, 2.761, 11.002], [-9.733, -0.002, 11.002], [-14.599, 2.761, 11.001], [-12.976, -0.002, 11.001], [0.0, 3.684, 9.739], [-14.599, 0.921, 9.739], [-3.244, 3.684, 9.739], [-1.622, 0.921, 9.739], [-6.488, 3.684, 9.739], [-4.866, 0.921, 9.739], [-9.733, 3.684, 9.739], [-8.11, 0.921, 9.739], [-12.977, 3.684, 9.739], [-11.355, 0.921, 9.739], [0.0, 1.842, 8.73], [-14.599, 4.605, 8.73], [-3.244, 1.842, 8.73], [-1.622, 4.605, 8.73], [-6.488, 1.842, 8.73], [-4.866, 4.605, 8.73], [-9.733, 1.842, 8.73], [-8.11, 4.605, 8.73], [-12.977, 1.842, 8.73], [-11.355, 4.605, 8.73], [-1.622, 2.763, 7.044], [0.0, 0.0, 7.044], [-4.866, 2.763, 7.044], [-3.244, 0.0, 7.044], [-8.11, 2.763, 7.044], [-6.488, 0.0, 7.044], [-11.355, 2.763, 7.044], [-9.733, 0.0, 7.044], [-14.599, 2.763, 7.044], [-12.977, 0.0, 7.044]]}}, {"contact_thickness": "1 layer", "contact_strains": [-0.0048, -0.0162], "area_A2": 119.52, "weight": 0.571, "values": {"electron_barrier_eV": 0.563, "hole_barrier_eV": 1.674, "work_function_of_slab_underside_eV": 4.471, "vacuum_level_change_on_adding_sheet_eV": 0.1, "rigid_work_of_separation_J_per_m2": 0.26, "spacing_between_outer_planes_A": 3.161}, "largest_force_eV_per_A": 0.012, "structure_from_learned_potential": {"cell_A": [[5.407, 0.0, 0.0], [0.0, 22.104, 0.0], [0.0, 0.0, 26.738]], "symbols": ["S", "S", "Pd", "Pd", "S", "S", "S", "S", "Pd", "Pd", "S", "S", "S", "S", "Pd", "Pd", "S", "S", "S", "S", "Pd", "Pd", "S", "S", "Cl", "Cl", "Cl", "Cl", "Cl", "Cl", "Cl", "Cl", "Cl", "Cl", "Cl", "Cl", "Cl", "Cl", "Ti", "Ti", "Ti", "Ti", "Ti", "Ti", "Ti", "Ti", "Ti", "Ti", "Ti", "Ti", "Ti", "Ti", "C", "C", "C", "C", "C", "C", "C", "C", "C", "C", "C", "C", "C", "C", "Ti", "Ti", "Ti", "Ti", "Ti", "Ti", "Ti", "Ti", "Ti", "Ti", "Ti", "Ti", "Ti", "Ti", "C", "C", "C", "C", "C", "C", "C", "C", "C", "C", "C", "C", "C", "C", "Ti", "Ti", "Ti", "Ti", "Ti", "Ti", "Ti", "Ti", "Ti", "Ti", "Ti", "Ti", "Ti", "Ti", "Cl", "Cl", "Cl", "Cl", "Cl", "Cl", "Cl", "Cl", "Cl", "Cl", "Cl", "Cl", "Cl", "Cl"], "positions_A": [[4.668, 0.728, 19.718], [6.263, 3.504, 19.738], [6.817, 1.349, 19.066], [9.52, 4.108, 19.067], [7.36, 4.697, 18.422], [8.978, 1.951, 18.431], [4.668, 6.276, 19.691], [6.265, 9.042, 19.612], [6.818, 6.868, 19.01], [9.517, 9.627, 18.929], [7.361, 10.214, 18.278], [8.978, 7.447, 18.356], [4.662, 11.799, 19.537], [6.264, 14.552, 19.509], [6.816, 12.392, 18.864], [9.516, 15.159, 18.858], [7.365, 15.782, 18.229], [8.969, 12.994, 18.224], [4.665, 17.302, 19.558], [6.263, 20.063, 19.647], [6.816, 17.927, 18.919], [9.519, 20.691, 19.007], [7.363, 21.312, 18.387], [8.97, 18.554, 18.302], [2.707, 1.578, 15.076], [0.006, -0.001, 15.092], [2.717, 4.74, 15.074], [0.01, 3.159, 15.09], [2.707, 7.899, 15.074], [0.008, 6.315, 15.089], [2.718, 11.057, 15.072], [0.006, 9.474, 15.091], [2.711, 14.208, 15.073], [0.014, 12.63, 15.088], [2.711, 17.363, 15.074], [0.003, 15.787, 15.088], [2.716, 20.519, 15.075], [0.012, 18.945, 15.089], [3.612, 0.0, 13.377], [0.904, 20.526, 13.38], [3.612, 3.16, 13.376], [0.904, 1.579, 13.379], [3.611, 6.318, 13.376], [0.905, 4.738, 13.379], [3.612, 9.476, 13.375], [0.904, 7.897, 13.378], [3.612, 12.633, 13.375], [0.906, 11.054, 13.378], [3.611, 15.789, 13.375], [0.905, 14.211, 13.377], [3.612, 18.946, 13.376], [0.905, 17.367, 13.378], [1.806, -0.001, 12.325], [4.51, 20.524, 12.323], [1.806, 3.158, 12.324], [4.509, 1.578, 12.323], [1.806, 6.316, 12.324], [4.51, 4.737, 12.322], [1.806, 9.474, 12.324], [4.51, 7.896, 12.322], [1.806, 12.631, 12.324], [4.511, 11.053, 12.323], [1.806, 15.788, 12.324], [4.51, 14.21, 12.322], [1.806, 18.945, 12.325], [4.51, 17.366, 12.323], [2.705, 1.58, 11.045], [0.002, 0.0, 11.045], [2.705, 4.738, 11.044], [0.002, 3.159, 11.044], [2.705, 7.896, 11.044], [0.002, 6.317, 11.044], [2.705, 11.054, 11.044], [0.002, 9.475, 11.044], [2.705, 14.211, 11.044], [0.002, 12.632, 11.044], [2.705, 17.368, 11.044], [0.002, 15.79, 11.044], [2.705, 20.526, 11.045], [0.002, 18.947, 11.044], [3.605, 0.0, 9.764], [0.901, 20.525, 9.764], [3.605, 3.158, 9.764], [0.901, 1.579, 9.764], [3.605, 6.316, 9.764], [0.901, 4.737, 9.764], [3.605, 9.473, 9.764], [0.901, 7.894, 9.764], [3.605, 12.631, 9.764], [0.901, 11.052, 9.764], [3.605, 15.789, 9.764], [0.901, 14.21, 9.764], [3.605, 18.947, 9.764], [0.901, 17.368, 9.764], [1.802, 0.0, 8.708], [4.506, 20.525, 8.708], [1.802, 3.158, 8.708], [4.506, 1.579, 8.708], [1.802, 6.316, 8.708], [4.506, 4.737, 8.708], [1.802, 9.473, 8.708], [4.506, 7.894, 8.708], [1.802, 12.631, 8.708], [4.506, 11.052, 8.708], [1.802, 15.789, 8.708], [4.506, 14.21, 8.708], [1.802, 18.947, 8.708], [4.506, 17.368, 8.708], [2.704, 1.579, 7.0], [0.0, 0.0, 7.0], [2.704, 4.737, 7.0], [0.0, 3.158, 7.0], [2.704, 7.894, 7.0], [0.0, 6.316, 7.0], [2.704, 11.052, 7.0], [0.0, 9.473, 7.0], [2.704, 14.21, 7.0], [0.0, 12.631, 7.0], [2.704, 17.368, 7.0], [0.0, 15.789, 7.0], [2.704, 20.525, 7.0], [0.0, 18.947, 7.0]]}, "structure_after_dft": {"cell_A": [[5.407, 0.0, 0.0], [0.0, 22.104, 0.0], [0.0, 0.0, 26.738]], "symbols": ["S", "S", "Pd", "Pd", "S", "S", "S", "S", "Pd", "Pd", "S", "S", "S", "S", "Pd", "Pd", "S", "S", "S", "S", "Pd", "Pd", "S", "S", "Cl", "Cl", "Cl", "Cl", "Cl", "Cl", "Cl", "Cl", "Cl", "Cl", "Cl", "Cl", "Cl", "Cl", "Ti", "Ti", "Ti", "Ti", "Ti", "Ti", "Ti", "Ti", "Ti", "Ti", "Ti", "Ti", "Ti", "Ti", "C", "C", "C", "C", "C", "C", "C", "C", "C", "C", "C", "C", "C", "C", "Ti", "Ti", "Ti", "Ti", "Ti", "Ti", "Ti", "Ti", "Ti", "Ti", "Ti", "Ti", "Ti", "Ti", "C", "C", "C", "C", "C", "C", "C", "C", "C", "C", "C", "C", "C", "C", "Ti", "Ti", "Ti", "Ti", "Ti", "Ti", "Ti", "Ti", "Ti", "Ti", "Ti", "Ti", "Ti", "Ti", "Cl", "Cl", "Cl", "Cl", "Cl", "Cl", "Cl", "Cl", "Cl", "Cl", "Cl", "Cl", "Cl", "Cl"], "positions_A": [[4.663, 0.72, 19.64], [6.25, 3.498, 19.668], [6.805, 1.351, 18.994], [9.514, 4.109, 18.997], [7.354, 4.696, 18.353], [8.963, 1.959, 18.365], [4.662, 6.274, 19.613], [6.251, 9.037, 19.511], [6.807, 6.866, 18.926], [9.512, 9.624, 18.822], [7.356, 10.208, 18.172], [8.965, 7.442, 18.271], [4.659, 11.791, 19.416], [6.251, 14.542, 19.388], [6.806, 12.388, 18.746], [9.511, 15.158, 18.74], [7.362, 15.787, 18.122], [8.956, 12.994, 18.109], [4.66, 17.294, 19.441], [6.249, 20.053, 19.548], [6.805, 17.928, 18.812], [9.512, 20.694, 18.918], [7.358, 21.323, 18.305], [8.955, 18.567, 18.202], [2.704, 1.576, 15.07], [0.006, -0.001, 15.089], [2.718, 4.741, 15.068], [0.008, 3.158, 15.09], [2.704, 7.902, 15.067], [0.009, 6.318, 15.089], [2.718, 11.06, 15.063], [0.004, 9.476, 15.086], [2.71, 14.209, 15.062], [0.014, 12.632, 15.08], [2.71, 17.362, 15.064], [0.001, 15.788, 15.082], [2.717, 20.517, 15.068], [0.013, 18.945, 15.084], [3.61, -0.001, 13.368], [0.904, 20.524, 13.371], [3.61, 3.158, 13.369], [0.903, 1.579, 13.371], [3.61, 6.317, 13.368], [0.903, 4.738, 13.372], [3.609, 9.475, 13.366], [0.902, 7.896, 13.369], [3.61, 12.632, 13.364], [0.904, 11.053, 13.368], [3.609, 15.788, 13.364], [0.903, 14.21, 13.366], [3.61, 18.945, 13.366], [0.903, 17.367, 13.368], [1.802, 0.0, 12.338], [4.507, 20.525, 12.336], [1.802, 3.158, 12.339], [4.506, 1.579, 12.337], [1.802, 6.316, 12.338], [4.507, 4.737, 12.337], [1.802, 9.474, 12.336], [4.506, 7.895, 12.336], [1.803, 12.631, 12.334], [4.508, 11.052, 12.333], [1.802, 15.789, 12.334], [4.507, 14.21, 12.332], [1.803, 18.946, 12.336], [4.507, 17.367, 12.334], [2.704, 1.579, 11.066], [0.001, -0.0, 11.066], [2.704, 4.737, 11.066], [0.001, 3.158, 11.066], [2.704, 7.894, 11.065], [0.001, 6.316, 11.065], [2.704, 11.052, 11.064], [0.001, 9.474, 11.064], [2.704, 14.21, 11.063], [0.001, 12.631, 11.063], [2.704, 17.368, 11.064], [0.001, 15.789, 11.063], [2.704, 20.526, 11.065], [0.001, 18.947, 11.064], [3.605, 0.0, 9.793], [0.901, 20.525, 9.793], [3.605, 3.158, 9.793], [0.901, 1.579, 9.793], [3.605, 6.316, 9.793], [0.901, 4.737, 9.793], [3.605, 9.473, 9.793], [0.901, 7.894, 9.793], [3.605, 12.631, 9.793], [0.901, 11.052, 9.793], [3.605, 15.789, 9.793], [0.901, 14.21, 9.793], [3.605, 18.947, 9.793], [0.901, 17.368, 9.793], [1.802, 0.0, 8.761], [4.506, 20.525, 8.761], [1.802, 3.158, 8.761], [4.506, 1.579, 8.761], [1.802, 6.316, 8.761], [4.506, 4.737, 8.761], [1.802, 9.473, 8.761], [4.506, 7.894, 8.761], [1.802, 12.631, 8.761], [4.506, 11.052, 8.761], [1.802, 15.789, 8.761], [4.506, 14.21, 8.761], [1.802, 18.947, 8.761], [4.506, 17.368, 8.761], [2.704, 1.579, 7.053], [0.0, 0.0, 7.053], [2.704, 4.737, 7.053], [0.0, 3.158, 7.053], [2.704, 7.894, 7.053], [0.0, 6.316, 7.053], [2.704, 11.052, 7.053], [0.0, 9.473, 7.053], [2.704, 14.21, 7.053], [0.0, 12.631, 7.053], [2.704, 17.368, 7.053], [0.0, 15.789, 7.053], [2.704, 20.525, 7.053], [0.0, 18.947, 7.053]]}}], "run_times": ["starting structure from the learned potential PET-MAD, 2 runs (88 to 122 atoms): 52 to 63 s each on 16 vCPUs (AMD EPYC).", "r²SCAN+rVV10 relaxation in our DFT code (88 atoms): 763 s on 16 vCPUs (Intel Xeon).", "r²SCAN+rVV10 single point in our DFT code, 2 runs (88 to 122 atoms): 137 to 168 s each on 60 vCPUs (AMD EPYC).", "r²SCAN+rVV10 single points on the whole and its two parts in our DFT code (88 atoms): 288 s on 16 vCPUs (Intel Xeon).", "r²SCAN+rVV10 relaxation in our DFT code (122 atoms): 373 s on 60 vCPUs (AMD EPYC).", "r²SCAN+rVV10 single points on the whole and its two parts in our DFT code (122 atoms): 195 s on 60 vCPUs (AMD EPYC)."]}